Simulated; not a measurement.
{"formula": "Ga2SiF6", "space_group": "Fm-3m", "property": "electric field gradients and quadrupole couplings", "method": {"name": "r²SCAN", "program": "dft", "known_error": "In our tests on 74 crystals, 83 quadrupole couplings of various elements lay typically 10% from the measured ones, and within 25% four times in five, though small ones can be far off."}, "notes": ["The gradients are for atoms at rest. Vzz is the tensor's principal value of largest size.", "The remaining notes are on the crystal's structure and ground state.", "The gap of a halide in r²SCAN is typically 25 to 35% too narrow, by our tests."], "structure": {"cell": {"a": 8.08}, "sites": [["Ga", "8c", 0.25, 0.25, 0.25], ["Si", "4a", 0, 0, 0], ["F", "24e", 0.2101, 0, 0]], "relaxed_in": "r²SCAN", "starting_structure": "a calculated one from the Alexandria database"}, "values": {"sites": {"Ga": {"Vzz_1e21_V_per_m2": 0.0}, "Si": {"Vzz_1e21_V_per_m2": 0.0}, "F": {"Vzz_1e21_V_per_m2": 10.0, "asymmetry": 0.0, "Vzz_axis": "along ⟨100⟩ (towards a neighbouring Si)"}}}, "ground_state": {"method": "r²SCAN", "program": "dft", "energy_above_hull_meV_per_atom": 132, "magnetic_order": "none"}, "notes_on_the_results": {"notes": ["Among the atoms of F, Vzz lies along 3 different directions.", "By Löwdin's projections, F's p orbital along the axis of Vzz holds 1.79 electrons, and the two across it 1.91 each on average. These counts move charge from anions to cations, so they compare only between sites with like neighbours, and to about 0.03 electron. In our tests an imbalance of under 0.2 electron followed the gradient poorly."]}, "run_times": {"this_property": ["r²SCAN single point with electric field gradients (9 atoms, 7×7×7 k-mesh): 11 s on 4 vCPUs (Intel Xeon).", "r²SCAN single point (9 atoms, 7×7×7 k-mesh): 6 s on 4 vCPUs (Intel Xeon).", "Together these used 68 vCPU-seconds."]}}